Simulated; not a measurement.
{"formula": "Mg2Al2S5", "space_group": "P-3m1", "property": "point defect", "of": {"defect": "Si on Al's site"}, "method": {"name": "DD-RSH-CAM supercell at one k-point, with the atoms held where r²SCAN+rVV10 left them after a search in PBEsol, and corrected for its size", "program": "VASP 6.6.1, with our DFT code for the band gap and the permittivities, and pydefect 0.10.1 for the correction", "known_error": "Seventeen donors' levels were 0.19 eV from measured ones on average, but the six deeper than 0.1 eV were 0.4 off and the worst 1.7."}, "notes": ["Charges from +1 to −1 were calculated, in a supercell of 63 atoms whose images lie 9.7 Å apart. There, at one mean-value k-point, away from Γ, VASP relaxed twelve defect structures with PBEsol, and then, with r²SCAN+rVV10, the best at each charge that the defect held. A relaxation stops, often at its first step in the second functional, once it is predicted to gain under 4 meV more in the first or 8 meV in the second, and that gain is counted. One that runs out of steps may have up to 50 meV left. The size correction (after Kumagai and Oba) uses a static permittivity of 6.6 to 9.6 by axis.", "Only the nearest neighbours are listed, so longer bonds may be left out.", "The remaining notes are on the crystal's structure and ground state.", "The gap in r²SCAN+rVV10 is typically 20 to 30% too narrow, by our tests."], "structure": {"cell": {"a": 3.683, "c": 15.205}, "sites": [["Mg", "2d", "1/3", "2/3", 0.0992], ["Al", "2d", "1/3", "2/3", 0.6692], ["S", "1a", 0, 0, 0], ["S", "2d", "1/3", "2/3", 0.3934], ["S", "2d", "1/3", "2/3", 0.811]], "relaxed_in": "r²SCAN+rVV10", "starting_structure": "a calculated one, made by putting other elements into a structure from the Materials Project or the Crystallography Open Database and relaxing it with the learned potential PET-OMat"}, "values": {"host_band_gap_eV": 3.66, "stable_charges": [1, -1], "transition_levels": [{"charges": "+1/-1", "above_valence_band_eV": 2.31, "below_conduction_band_eV": 1.36}]}, "ground_state": {"method": "r²SCAN+rVV10", "program": "our DFT code", "energy_above_hull_meV_per_atom": 29, "magnetic_order": "none"}, "notes_on_the_results": {"notes": ["VASP then ran DD-RSH-CAM on three of the defect's structures and on the perfect cell, with the atoms held. Those are the states that were stable in r²SCAN or might become so, and the hybrid hasn't tested any other charge. The valence-band top is the perfect cell's highest level, moved by r²SCAN's step from its k-point to the true top, and the gap of 3.7 eV is DD-RSH-CAM's by our DFT code. DD-RSH-CAM's share of exact exchange falls from 100% at short range to 22% at long range, which is the inverse of the crystal's electronic permittivity, and is half way between at 0.4 Å.", "As the Fermi level rises through the gap, the defect's charge goes from +1 to −1. (+1/−1) lies 2.31 eV above the valence-band top and 1.36 eV below the conduction-band bottom. It takes more than one electron at once (negative U), and there the charge 0 lies 0.20 eV higher.", "Counting from the valence-band top, the study from r²SCAN+rVV10's energies, in HSE06's gap of 2.9 eV, has (+1/−1) at 1.81 eV. That puts (+1/−1) 1.13 eV below HSE06's conduction-band bottom.", "At a charge of +1, it has 4 S at 2.03 to 2.22 Å, where Al had 4 S at 2.16 to 2.33 Å. At a charge of −1, it has 3 S at 2.08 to 2.36 Å, where Al had 4 S at 2.16 to 2.33 Å (of which 1 S is now 3.75 Å away), and lies 1.3 Å off the site."]}, "run_times": {"this_property": ["Our DFT code, r²SCAN DFPT permittivity and Born charges with their ground state (9 atoms, 144 k-points, further k-points of its own for the field's response): 79 s on 4 vCPUs (AMD EPYC 7R43).", "Our DFT code, RPA@r²SCAN dielectric matrix at one q-point with its ground state (9 atoms, 9 k-points, 745 empty bands, 150 eV screening cutoff): 12 s on 16 vCPUs (AMD EPYC).", "Our DFT code, DD-RSH-CAM single point (9 atoms, 72 k-points): 13 s on 16 vCPUs (AMD EPYC).", "Our DFT code, DD-RSH-CAM's screened stand-in single point with band energies (9 atoms, 72 k-points, bands at 1 k-point): 27 s on 16 vCPUs (Intel Xeon).", "Our DFT code, r²SCAN single point, 2 runs (9 atoms): 6 s (300 k-points) and 8 s (72 k-points) on 4 vCPUs (AMD EPYC).", "Our DFT code, r²SCAN single point with band energies, 2 runs (9 atoms, 72 k-points): 7 s (bands at 26 k-points) and 11 s (bands at 74 k-points) on 4 vCPUs (AMD EPYC).", "Our DFT code, HSE06 single point with band energies (9 atoms, 72 k-points, bands at 1 k-point): 22 s on 16 vCPUs (AMD EPYC).", "Our DFT code, r²SCAN single point with band energies (9 atoms, 144 k-points, bands at 4 k-points): 6 s on 4 vCPUs (Intel Xeon 6975P-C).", "Our DFT code, r²SCAN DFPT Γ-point phonons, permittivity and Born charges with their ground state (9 atoms, 144 k-points, further k-points of its own for the field's response): 74 s on 4 vCPUs (Intel Xeon 6975P-C).", "pydefect, finite-size charge corrections, 13 runs: 2 to 3 s each on 4 vCPUs (AMD EPYC), summing to 29 s.", "Its runs, timed or not, include those on the perfect crystal, and the semilocal search for the defect's structures."]}}